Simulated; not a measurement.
{"formula": "Sc5ZrPt6", "space_group": "Immm", "property": "plasma frequency and Fermi velocity", "method": {"name": "r²SCAN", "program": "The DFT code and BoltzTraP2 26.3.1", "known_error": "In our tests on 28 metals, its plasma frequencies missed the measured ones by 13% in the median and were mostly too high, most of all in the magnets Fe and FeSn, at 1.7 and 2.6 times the measured."}, "notes": ["BoltzTraP2 interpolated the bands from 8410 irreducible k-points. The sums over the Fermi surface are at 300 K, without spin–orbit coupling. The plasma frequency is Drude's, unscreened. All electrons are taken to have one mean free path λ, which isn't calculated. Correlations that make electrons heavier are left out."], "values": {"plasma_frequency_eV": 5.97, "rms_fermi_velocity_1e5_m_per_s": 6.14, "resistivity_times_mean_free_path_1e-16_ohm_m2": 9.1, "lowest_plasma_frequency_eV": 5.52, "highest_plasma_frequency_eV": 6.3, "resistivity_times_mean_free_path_along_best_axis_1e-16_ohm_m2": 8.2, "resistivity_times_mean_free_path_along_worst_axis_1e-16_ohm_m2": 10.6}, "structure": {"cell": {"a": 4.656, "b": 6.626, "c": 13.965}, "sites": [["Sc", "2a", 0, 0, 0], ["Sc", "4i", 0, 0, 0.3298], ["Sc", "4j", 0.5, 0, 0.166], ["Zr", "2d", 0.5, 0, 0.5], ["Pt", "4h", 0, 0.242, 0.5], ["Pt", "8l", 0, 0.2514, 0.1642]], "relaxed_in": "r²SCAN", "starting_structure": "a calculated one from the Alexandria database"}, "ground_state": {"method": "r²SCAN", "program": "dft", "energy_above_hull_meV_per_atom": 52, "magnetic_order": "none"}, "notes_on_the_results": {"notes": ["The plasma frequency is 6.30 eV along b, 6.07 along a and 5.52 along c, with a root mean square of 5.97. On their own k-mesh, these sums have 0.65 states per eV and atom at the Fermi level.", "The resistivity times λ is 8.20 × 10⁻¹⁶ Ω m² along b, 8.84 along a and 10.6 along c, with a harmonic mean of 9.10."]}, "run_times": {"this_property": ["r²SCAN single point with band energies, 22 runs (12 atoms, 192 k-points): from 10 s (bands at 66 k-points) to 75 s (bands at 933 k-points) on 16 vCPUs, summing to 12 min.", "BoltzTraP2, band interpolation and Boltzmann transport, 5 runs (12 atoms, 9 bands): from 5 s (66 irreducible k-points) to 48 s (2,800 irreducible k-points) on 4 vCPUs (AMD EPYC), summing to 80 s.", "BoltzTraP2, band interpolation and Boltzmann transport (12 atoms, 9 bands, 8,410 irreducible k-points): 4.2 min on 32 vCPUs (AMD EPYC).", "Together these used 5.7 vCPU-hours."]}}